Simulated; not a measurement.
{"formula": "Ba2Au4SnGe3", "space_group": "P-4m2", "property": "plasma frequency and Fermi velocity", "method": {"name": "r²SCAN", "program": "The DFT code and BoltzTraP2 26.3.1", "known_error": "In our tests on 28 metals, its plasma frequencies missed the measured ones by 13% in the median and were mostly too high, most of all in the magnets Fe and FeSn, at 1.7 and 2.6 times the measured."}, "notes": ["BoltzTraP2 interpolated the bands from 594 irreducible k-points. The sums over the Fermi surface are at 300 K, without spin–orbit coupling. The plasma frequency is Drude's, unscreened. All electrons are taken to have one mean free path λ, which isn't calculated. Correlations that make electrons heavier are left out."], "values": {"plasma_frequency_eV": 4.63, "rms_fermi_velocity_1e5_m_per_s": 7.02, "resistivity_times_mean_free_path_1e-16_ohm_m2": 16.6, "lowest_plasma_frequency_eV": 3.48, "highest_plasma_frequency_eV": 5.11, "resistivity_times_mean_free_path_along_best_axis_1e-16_ohm_m2": 13.4, "resistivity_times_mean_free_path_along_worst_axis_1e-16_ohm_m2": 30.9}, "structure": {"cell": {"a": 4.657, "c": 10.897}, "sites": [["Ba", "2g", 0, 0.5, 0.2409], ["Au", "1a", 0, 0, 0], ["Au", "1b", 0.5, 0.5, 0], ["Au", "2g", 0, 0.5, 0.6382], ["Sn", "1c", 0.5, 0.5, 0.5], ["Ge", "1d", 0, 0, 0.5], ["Ge", "2g", 0, 0.5, 0.8782]], "relaxed_in": "r²SCAN", "starting_structure": "a calculated one from the Alexandria database"}, "ground_state": {"method": "r²SCAN", "program": "dft", "energy_above_hull_meV_per_atom": 15, "magnetic_order": "none"}, "notes_on_the_results": {"notes": ["The plasma frequency is 5.11 eV in the ab plane and 3.48 along c, with a root mean square of 4.63. On their own k-mesh, these sums have 0.39 states per eV and atom at the Fermi level.", "The resistivity times λ is 13.4 × 10⁻¹⁶ Ω m² in the ab plane and 30.9 along c, with a harmonic mean of 16.6."]}, "run_times": {"this_property": ["r²SCAN single point with band energies (10 atoms, 196 k-points, bands at 40 k-points): 28 s on 4 vCPUs (AMD EPYC).", "r²SCAN single point with band energies, 6 runs (10 atoms, 196 k-points): from 19 s (bands at 98 k-points) to 46 s (bands at 320 k-points) on 16 vCPUs (AMD EPYC), summing to 3.5 min.", "BoltzTraP2, band interpolation and Boltzmann transport, 4 runs (10 atoms, 5 bands): from 5 s (228 irreducible k-points) to 10 s (594 irreducible k-points) on 4 vCPUs (AMD EPYC), summing to 28 s.", "Together these used 61 vCPU-minutes."]}}